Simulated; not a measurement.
{"formula": "Th3PaSe4", "space_group": "I4/mmm", "property": "orbital make-up of the electronic states", "method": {"name": "r²SCAN+rVV10, with Löwdin's projections of the states", "program": "our DFT code", "known_error": "In our tests on 61 crystals, our DFT code and VASP agreed within 0.05 eV on a centre and 1 point on a share nine times in ten, but another choice of orbitals often changes a share by 10 to 60% of itself, and typically moves a centre by 0.1 eV, or by 0.3 for an early metal's d and 0.7 for a metal's p."}, "notes": ["Our DFT code projects the states on free atoms' orbitals, made orthogonal by Löwdin's method, and our own script averages over energy, so counts and shares are approximate.", "A shell's centre is the mean energy of the middle 80% of its filled states, over all its element's atoms, and its marks are the means around their 10% and 90% points. Its count includes its share of the bonds, so a formally empty shell has one too.", "Energies are from the Fermi level, and states are counted down to −12 eV, or −17 for Th 6d, Pa 6d and Se 4p. A shell may have gaps between its marks, so its centre is a mean and needn't be a level. Weight in a distant band can pull a mark far out, and the centre too.", "In reality the 5f states of Pa are much changed by spin–orbit coupling and by correlation, which are left out, so their figures are only a rough guide.", "Densities of states are of both spins, and are converged to about 5%, except beside narrow peaks and in dips. Those at the Fermi level are averaged over about 0.1 eV, so beside a steep edge they take in its tail.", "The rest of the states lies in shells that aren't named, such as most elements' outer s, or in no orbital, as between the atoms. Most metals' empty p shells aren't projected on, so their neighbours' counts and shares take in part of that weight.", "The d shells of Th and Pa are wide enough to take in part of the neighbours' states, so their weight in the filled states and at the Fermi level can be too high.", "The f shell of Th is empty in the free atom, so its count is mixed in from other states, and its weight in the filled states and at the Fermi level depends much on the projection.", "These states are calculated without spin–orbit coupling, which would split Se 4p, Th 5f and Th 6d.", "The remaining notes are on the crystal's structure and ground state.", "Few compounds of Pa have been made, so a missing competing phase is likelier than usual.", "DFT can miss strong correlation in the 5f bands of protactinium, so the real states at the Fermi level may be quite different."], "values": {"filled_shells": {"Th 6d": {"electrons_per_atom": 2.8, "centre_eV": null, "lower_mark_eV": null, "upper_mark_eV": -0.4}, "Th 5f": {"electrons_per_atom": 0.7, "centre_eV": -1.96, "lower_mark_eV": -5.3, "upper_mark_eV": -0.2}, "Pa 6d": {"electrons_per_atom": 2.9, "centre_eV": null, "lower_mark_eV": null, "upper_mark_eV": -0.5}, "Pa 5f": {"electrons_per_atom": 1.9, "centre_eV": -0.91, "lower_mark_eV": -4.4, "upper_mark_eV": -0.1}, "Se 4p": {"electrons_per_atom": 4.1, "centre_eV": -5.17, "lower_mark_eV": -6.4, "upper_mark_eV": -4.4}}, "states_at_the_fermi_level_per_eV_per_atom": 0.86, "mean_states_per_eV_per_atom_in_ranges_from_the_fermi_level": {"−1.5 to 0 eV": 0.59, "−0.3 to 0 eV": 0.79, "0 to 0.3 eV": 1.04, "0 to 1.5 eV": 2.08}, "shares_at_the_fermi_level_percent": {"Pa 5f": 35, "Th 6d": 30, "Th 5f": 18, "Pa 6d": 10, "Se 4p": 2, "the rest": 5}, "states_at_the_fermi_level_per_eV_per_atom_of_its_element": {"Th 6d": 0.67, "Th 5f": 0.41, "Pa 6d": 0.69, "Pa 5f": 2.43, "Se 4p": 0.028}}, "structure": {"cell": {"a": 5.875, "c": 11.747}, "sites": [["Th", "2a", 0, 0, 0], ["Th", "4d", 0, 0.5, 0.25], ["Pa", "2b", 0, 0, 0.5], ["Se", "4c", 0, 0.5, 0], ["Se", "4e", 0, 0, 0.2534]], "relaxed_in": "r²SCAN+rVV10", "starting_structure": "a calculated one from the Alexandria database"}, "ground_state": {"method": "r²SCAN+rVV10", "program": "our DFT code", "energy_above_hull_meV_per_atom": 45, "magnetic_order": "none"}, "notes_on_the_results": {"notes": ["Part of Th 6d lies far down, among the s bands, which pull its lower mark down to −9.7 eV, and can pull its centre too, which comes out at −3.47 eV, so neither is given as a value.", "Part of Pa 6d lies far down, among the s bands, which pull its lower mark down to −10.2 eV, and can pull its centre too, which comes out at −3.58 eV, so neither is given as a value.", "Within 1.5 eV of the Fermi level the density of states, per eV and atom and averaged over about 0.1 eV, is highest (3.16) at +0.60 eV. Within 1.5 eV of the Fermi level it is lowest (0.35) at the lower end of that range."]}, "run_times": {"this_property": ["Our DFT code, r²SCAN+rVV10 single point with density of states (8 atoms, 7×7×7 k-mesh, 13×13×13 k-mesh for the density of states): 13 s on 16 vCPUs (AMD EPYC)."]}}